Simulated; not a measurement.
{"material": "amorphous Al₀.₈Si₀.₂O₀.₃₆N₀.₈₃ on 4H-SiC", "family": "amorphous insulators on GaN and silicon carbide", "design": {"channel": "4H-SiC", "host": "Al", "guest": "Si", "share": 0.2, "nitrogen": 0.7}, "what": "one periodic stack of amorphous Al₀.₈Si₀.₂O₀.₃₆N₀.₈₃ and 4H-SiC(0001), with two interfaces", "formula": "Al48C120H24N56O24Si132", "method": "Quenched from the melt with the learned potential PET-MAD, and partly relaxed in r²SCAN with the channel's inner planes held. The barriers use this stack's line-up, HSE06 edges for the channel, and dielectric-dependent PBE0 edges for the vibrating glass. The channel is two mirrored halves, whose backs are capped with hydrogen and face each other across a gap.", "check_against_measurements": {"summary": "Barriers for holes were compared with 18 photoemission values from three groups, mostly of simple oxides on GaN. A change of insulator within one group's values was 0.63 eV off, against 1.03 eV for predicting no change, but among the metal oxides alone it was hardly better than predicting no change. Barriers for electrons failed the same check (1.6 eV off, no better than no change), and oxynitrides, the interface's own dipole and the other properties are unchecked.", "properties": {"barrier for holes": {"bar": "missed, with an error in a change of 0.63 eV, where 0.5 was allowed and predicting no change gives 1.03", "least_change_taken_as_resolved": "0.65 eV"}}, "failed": {"barrier for electrons": "an error in a change of 1.63 eV, against a bar of 0.50 and 1.60 for predicting no change"}}, "known_limit": "Against 12 measured cases on GaN and SiC, ten of this method's conduction edges were within about 0.8 eV, as often high as low. MgO's was about 3 eV too low, and that of an oxide of Al and Ti 1.5 eV too high. So a change in the barrier for electrons between insulators was no better than predicting none.", "caveats": ["By our own rule, a cell is partly crystallised if its cations' strongest Bragg peak is over half a perfect crystal's. Glassy ones have 0.15 to 0.4 of it, and some lie between.", "The hybrid's gaps of these glasses can miss those of real films by about 2 eV either way. Silica's is 9.9 eV against a measured 8.9 (Afanas'ev and Stesmans, 2000), and MgO's barriers on GaN are 2.3 eV for holes and 0.1 for electrons, against a measured 1.2 and 2.8 (Supardan and colleagues, 2019)."], "quench_ps": 13.8, "partly_crystallised": false, "strongest_bragg_peak_of_the_cations": 0.409, "barriers_ev": {"electrons": 1.356, "holes": 0.071}, "r2scan_gap_at_one_k_point_ev": 1.265, "largest_force_left_ev_angstrom": 0.124, "structure_from_learned_potential": {"lattice_angstrom": [[9.228, 5.328, 0.0], [-9.228, 5.328, 0.0], [0.0, 0.0, 45.223]], "sites_fractional": [["Si", 0.0026, 0.5035, 0.6064], ["Si", 0.1697, 0.8409, 0.6057], ["Si", 1.0, 0.0092, 0.6036], ["Si", 0.1704, 0.3422, 0.6061], ["Si", 0.3371, 0.6732, 0.6066], ["Si", 0.3364, 0.1741, 0.6055], ["Si", 0.5083, 0.5119, 0.6054], ["Si", 0.672, 0.8454, 0.6079], ["Si", 0.5023, 0.0093, 0.6085], ["Si", 0.6708, 0.3407, 0.6066], ["Si", 0.8409, 0.6788, 0.6057], ["Si", 0.8338, 0.1754, 0.6084], ["C", 0.1701, 0.6713, 0.593], ["C", 0.3365, 0.007, 0.5923], ["C", 0.1703, 0.1757, 0.5921], ["C", 0.3375, 0.5071, 0.5923], ["C", 0.5024, 0.8399, 0.5939], ["C", 0.5041, 0.3413, 0.5925], ["C", 0.6726, 0.678, 0.5924], ["C", 0.833, 0.0087, 0.5925], ["C", 0.6687, 0.1738, 0.5924], ["C", 0.8372, 0.5074, 0.5926], ["C", 0.0036, 0.8423, 0.5909], ["C", 0.0027, 0.3368, 0.5924], ["Si", 0.1673, 0.6673, 0.5507], ["Si", 0.3343, 0.0014, 0.5506], ["Si", 0.1674, 0.1683, 0.5501], ["Si", 0.3338, 0.5012, 0.5502], ["Si", 0.5005, 0.8346, 0.5511], ["Si", 0.501, 0.3343, 0.5504], ["Si", 0.6678, 0.669, 0.5505], ["Si", 0.8323, 0.0013, 0.5505], ["Si", 0.667, 0.1679, 0.5509], ["Si", 0.8338, 0.5008, 0.5506], ["Si", 0.0004, 0.8344, 0.5498], ["Si", 0.9999, 0.3332, 0.5506], ["C", 0.1667, 0.5, 0.5365], ["C", 0.3333, 0.8333, 0.5365], ["C", 0.1667, 1.0, 0.5365], ["C", 0.3333, 0.3333, 0.5365], ["C", 0.5, 0.6667, 0.5365], ["C", 0.5, 0.1667, 0.5365], ["C", 0.6667, 0.5, 0.5365], ["C", 0.8333, 0.8333, 0.5365], ["C", 0.6667, 1.0, 0.5365], ["C", 0.8333, 0.3333, 0.5365], ["C", 0.0, 0.6667, 0.5365], ["C", 0.0, 0.1667, 0.5365], ["Si", 0.1667, 0.5, 0.4946], ["Si", 0.3333, 0.8333, 0.4946], ["Si", 0.1667, 1.0, 0.4946], ["Si", 0.3333, 0.3333, 0.4946], ["Si", 0.5, 0.6667, 0.4946], ["Si", 0.5, 0.1667, 0.4946], ["Si", 0.6667, 0.5, 0.4946], ["Si", 0.8333, 0.8333, 0.4946], ["Si", 0.6667, 1.0, 0.4946], ["Si", 0.8333, 0.3333, 0.4946], ["Si", 0.0, 0.6667, 0.4946], ["Si", 0.0, 0.1667, 0.4946], ["C", 0.1667, 0.6667, 0.4807], ["C", 0.3333, 0.0, 0.4807], ["C", 0.1667, 0.1667, 0.4807], ["C", 0.3333, 0.5, 0.4807], ["C", 0.5, 0.8333, 0.4807], ["C", 0.5, 0.3333, 0.4807], ["C", 0.6667, 0.6667, 0.4807], ["C", 0.8333, 0.0, 0.4807], ["C", 0.6667, 0.1667, 0.4807], ["C", 0.8333, 0.5, 0.4807], ["C", 0.0, 0.8333, 0.4807], ["C", 0.0, 0.3333, 0.4807], ["Si", 0.1667, 0.6667, 0.4389], ["Si", 0.3333, 0.0, 0.4389], ["Si", 0.1667, 0.1667, 0.4389], ["Si", 0.3333, 0.5, 0.4389], ["Si", 0.5, 0.8333, 0.4389], ["Si", 0.5, 0.3333, 0.4389], ["Si", 0.6667, 0.6667, 0.4389], ["Si", 0.8333, 0.0, 0.4389], ["Si", 0.6667, 0.1667, 0.4389], ["Si", 0.8333, 0.5, 0.4389], ["Si", 0.0, 0.8333, 0.4389], ["Si", 0.0, 0.3333, 0.4389], ["C", 1.0, 0.5, 0.4252], ["C", 0.1667, 0.8333, 0.4252], ["C", 0.0, 0.0, 0.4252], ["C", 0.1667, 0.3333, 0.4252], ["C", 0.3333, 0.6667, 0.4252], ["C", 0.3333, 0.1667, 0.4252], ["C", 0.5, 0.5, 0.4252], ["C", 0.6667, 0.8333, 0.4252], ["C", 0.5, 1.0, 0.4252], ["C", 0.6667, 0.3333, 0.4252], ["C", 0.8333, 0.6667, 0.4252], ["C", 0.8333, 0.1667, 0.4252], ["Si", 1.0, 0.5, 0.3833], ["Si", 0.1667, 0.8333, 0.3833], ["Si", 0.0, 0.0, 0.3833], ["Si", 0.1667, 0.3333, 0.3833], ["Si", 0.3333, 0.6667, 0.3833], ["Si", 0.3333, 0.1667, 0.3833], ["Si", 0.5, 0.5, 0.3833], ["Si", 0.6667, 0.8333, 0.3833], ["Si", 0.5, 1.0, 0.3833], ["Si", 0.6667, 0.3333, 0.3833], ["Si", 0.8333, 0.6667, 0.3833], ["Si", 0.8333, 0.1667, 0.3833], ["C", 0.1667, 0.6667, 0.3693], ["C", 0.3333, 0.0, 0.3693], ["C", 0.1667, 0.1667, 0.3693], ["C", 0.3333, 0.5, 0.3693], ["C", 0.5, 0.8333, 0.3693], ["C", 0.5, 0.3333, 0.3693], ["C", 0.6667, 0.6667, 0.3693], ["C", 0.8333, 0.0, 0.3693], ["C", 0.6667, 0.1667, 0.3693], ["C", 0.8333, 0.5, 0.3693], ["C", 0.0, 0.8333, 0.3693], ["C", 0.0, 0.3333, 0.3693], ["H", 0.1667, 0.6667, 0.3457], ["H", 0.3333, 0.0, 0.3457], ["H", 0.1667, 0.1667, 0.3457], ["H", 0.3333, 0.5, 0.3457], ["H", 0.5, 0.8333, 0.3457], ["H", 0.5, 0.3333, 0.3457], ["H", 0.6667, 0.6667, 0.3457], ["H", 0.8333, 0.0, 0.3457], ["H", 0.6667, 0.1667, 0.3457], ["H", 0.8333, 0.5, 0.3457], ["H", 0.0, 0.8333, 0.3457], ["H", 0.0, 0.3333, 0.3457], ["Si", 0.0001, 0.4988, 0.0017], ["Si", 0.1677, 0.8381, 0.9987], ["Si", 0.9973, 0.0025, 0.0007], ["Si", 0.1686, 0.343, 0.0009], ["Si", 0.3391, 0.6734, 0.0016], ["Si", 0.3276, 0.1683, 0.0003], ["Si", 0.5014, 0.4999, 0.0007], ["Si", 0.67, 0.8362, 0.9988], ["Si", 0.4955, 0.9976, 1.0], ["Si", 0.6627, 0.3294, 0.9983], ["Si", 0.8345, 0.6627, 0.0006], ["Si", 0.8293, 0.1663, 0.9982], ["C", 0.1675, 0.6695, 0.013], ["C", 0.3313, 0.0024, 0.0141], ["C", 0.1636, 0.1703, 0.014], ["C", 0.3365, 0.5045, 0.0147], ["C", 0.5045, 0.8368, 0.0144], ["C", 0.4991, 0.3322, 0.0135], ["C", 0.6696, 0.6684, 0.0134], ["C", 0.832, 0.002, 0.0135], ["C", 0.6644, 0.1662, 0.0131], ["C", 0.8311, 0.4966, 0.0138], ["C", 0.9987, 0.8338, 0.0127], ["C", 0.9976, 0.3321, 0.0141], ["Si", 0.167, 0.6676, 0.0556], ["Si", 0.3332, 0.0006, 0.0556], ["Si", 0.1661, 0.1673, 0.0559], ["Si", 0.334, 0.5006, 0.0562], ["Si", 0.5013, 0.8342, 0.056], ["Si", 0.5001, 0.3327, 0.0556], ["Si", 0.6672, 0.6673, 0.0556], ["Si", 0.8327, 0.0005, 0.0556], ["Si", 0.6663, 0.1668, 0.0552], ["Si", 0.8322, 0.4988, 0.0559], ["Si", 0.9998, 0.8335, 0.0555], ["Si", 0.9991, 0.3324, 0.0559], ["C", 0.1667, 0.5, 0.0695], ["C", 0.3333, 0.8333, 0.0695], ["C", 0.1667, 1.0, 0.0695], ["C", 0.3333, 0.3333, 0.0695], ["C", 0.5, 0.6667, 0.0695], ["C", 0.5, 0.1667, 0.0695], ["C", 0.6667, 0.5, 0.0695], ["C", 0.8333, 0.8333, 0.0695], ["C", 0.6667, 1.0, 0.0695], ["C", 0.8333, 0.3333, 0.0695], ["C", 0.0, 0.6667, 0.0695], ["C", 0.0, 0.1667, 0.0695], ["Si", 0.1667, 0.5, 0.1114], ["Si", 0.3333, 0.8333, 0.1114], ["Si", 0.1667, 1.0, 0.1114], ["Si", 0.3333, 0.3333, 0.1114], ["Si", 0.5, 0.6667, 0.1114], ["Si", 0.5, 0.1667, 0.1114], ["Si", 0.6667, 0.5, 0.1114], ["Si", 0.8333, 0.8333, 0.1114], ["Si", 0.6667, 1.0, 0.1114], ["Si", 0.8333, 0.3333, 0.1114], ["Si", 0.0, 0.6667, 0.1114], ["Si", 0.0, 0.1667, 0.1114], ["C", 0.1667, 0.6667, 0.1253], ["C", 0.3333, 0.0, 0.1253], ["C", 0.1667, 0.1667, 0.1253], ["C", 0.3333, 0.5, 0.1253], ["C", 0.5, 0.8333, 0.1253], ["C", 0.5, 0.3333, 0.1253], ["C", 0.6667, 0.6667, 0.1253], ["C", 0.8333, 0.0, 0.1253], ["C", 0.6667, 0.1667, 0.1253], ["C", 0.8333, 0.5, 0.1253], ["C", 0.0, 0.8333, 0.1253], ["C", 0.0, 0.3333, 0.1253], ["Si", 0.1667, 0.6667, 0.167], ["Si", 0.3333, 0.0, 0.167], ["Si", 0.1667, 0.1667, 0.167], ["Si", 0.3333, 0.5, 0.167], ["Si", 0.5, 0.8333, 0.167], ["Si", 0.5, 0.3333, 0.167], ["Si", 0.6667, 0.6667, 0.167], ["Si", 0.8333, 0.0, 0.167], ["Si", 0.6667, 0.1667, 0.167], ["Si", 0.8333, 0.5, 0.167], ["Si", 0.0, 0.8333, 0.167], ["Si", 0.0, 0.3333, 0.167], ["C", 1.0, 0.5, 0.1808], ["C", 0.1667, 0.8333, 0.1808], ["C", 0.0, 0.0, 0.1808], ["C", 0.1667, 0.3333, 0.1808], ["C", 0.3333, 0.6667, 0.1808], ["C", 0.3333, 0.1667, 0.1808], ["C", 0.5, 0.5, 0.1808], ["C", 0.6667, 0.8333, 0.1808], ["C", 0.5, 1.0, 0.1808], ["C", 0.6667, 0.3333, 0.1808], ["C", 0.8333, 0.6667, 0.1808], ["C", 0.8333, 0.1667, 0.1808], ["Si", 1.0, 0.5, 0.2227], ["Si", 0.1667, 0.8333, 0.2227], ["Si", 0.0, 0.0, 0.2227], ["Si", 0.1667, 0.3333, 0.2227], ["Si", 0.3333, 0.6667, 0.2227], ["Si", 0.3333, 0.1667, 0.2227], ["Si", 0.5, 0.5, 0.2227], ["Si", 0.6667, 0.8333, 0.2227], ["Si", 0.5, 1.0, 0.2227], ["Si", 0.6667, 0.3333, 0.2227], ["Si", 0.8333, 0.6667, 0.2227], ["Si", 0.8333, 0.1667, 0.2227], ["C", 0.1667, 0.6667, 0.2367], ["C", 0.3333, 0.0, 0.2367], ["C", 0.1667, 0.1667, 0.2367], ["C", 0.3333, 0.5, 0.2367], ["C", 0.5, 0.8333, 0.2367], ["C", 0.5, 0.3333, 0.2367], ["C", 0.6667, 0.6667, 0.2367], ["C", 0.8333, 0.0, 0.2367], ["C", 0.6667, 0.1667, 0.2367], ["C", 0.8333, 0.5, 0.2367], ["C", 0.0, 0.8333, 0.2367], ["C", 0.0, 0.3333, 0.2367], ["H", 0.1667, 0.6667, 0.2603], ["H", 0.3333, 0.0, 0.2603], ["H", 0.1667, 0.1667, 0.2603], ["H", 0.3333, 0.5, 0.2603], ["H", 0.5, 0.8333, 0.2603], ["H", 0.5, 0.3333, 0.2603], ["H", 0.6667, 0.6667, 0.2603], ["H", 0.8333, 0.0, 0.2603], ["H", 0.6667, 0.1667, 0.2603], ["H", 0.8333, 0.5, 0.2603], ["H", 0.0, 0.8333, 0.2603], ["H", 0.0, 0.3333, 0.2603], ["N", 0.5072, 0.0203, 0.6459], ["Al", 0.7923, 0.0332, 0.7347], ["Al", 0.7507, 0.031, 0.8818], ["Al", 0.9885, 0.0076, 0.7859], ["O", 0.0789, 0.8195, 0.7356], ["O", 0.4421, 0.3818, 0.9101], ["N", 0.254, 0.796, 0.8951], ["N", 0.3708, 0.6981, 0.8503], ["Al", 0.6047, 0.7601, 0.7729], ["Al", 0.1435, 0.7057, 0.7163], ["N", 0.0004, 0.4864, 0.644], ["N", 0.8333, 0.2246, 0.8647], ["N", 0.8066, 0.7486, 0.8518], ["N", 0.5653, 0.7083, 0.8129], ["Si", 0.8311, 0.7719, 0.8887], ["Al", 0.4954, 0.1712, 0.6617], ["N", 0.0113, 0.5912, 0.8557], ["O", 0.1916, 0.1439, 0.709], ["N", 0.1745, 0.3628, 0.9622], ["Si", 0.7141, 0.5274, 0.7746], ["N", 0.3561, 0.2873, 0.7524], ["N", 0.6599, 0.3248, 0.9579], ["Si", 0.576, 0.0238, 0.7821], ["N", 0.5161, 0.1077, 0.7579], ["Al", 0.708, 0.2338, 0.7236], ["Si", 0.005, 0.562, 0.8169], ["Al", 0.9547, 0.4179, 0.8769], ["N", 0.5842, 0.3129, 0.8599], ["N", 0.6822, 0.8353, 0.9595], ["Al", 0.3495, 0.5227, 0.9481], ["N", 0.7117, 0.9567, 0.8441], ["N", 0.5571, 0.4248, 0.7962], ["Al", 0.3213, 0.6855, 0.7916], ["N", 0.0358, 0.1574, 0.814], ["Al", 0.155, 0.2144, 0.7428], ["N", 0.3, 0.4796, 0.8075], ["Al", 0.1304, 0.268, 0.8843], ["N", 0.4178, 0.6271, 0.913], ["N", 0.4099, 0.6413, 0.7595], ["O", 0.9818, 0.7737, 0.8973], ["N", 0.8228, 0.1642, 0.9592], ["Si", 0.0084, 0.7512, 0.6634], ["N", 0.6945, 0.1677, 0.8066], ["N", 0.3126, 0.1698, 0.9615], ["Si", 0.3718, 0.2456, 0.7149], ["N", 0.7214, 0.5726, 0.6995], ["Al", 0.6764, 0.6613, 0.948], ["Al", 0.3655, 0.6532, 0.7213], ["N", 0.6496, 0.0458, 0.7056], ["Si", 0.1045, 0.7699, 0.8738], ["O", 0.8236, 0.637, 0.9629], ["Al", 0.8527, 0.0141, 0.9387], ["N", 0.8595, 0.2375, 0.7456], ["N", 0.6654, 0.9473, 0.7661], ["N", 0.9683, 0.3909, 0.8071], ["N", 0.4831, 0.9843, 0.9621], ["Al", 0.6839, 0.5227, 0.6612], ["Si", 0.5146, 0.5528, 0.8954], ["Al", 0.9516, 0.7916, 0.8218], ["N", 0.3329, 0.1823, 0.6448], ["N", 0.1349, 0.8907, 0.8455], ["O", 0.52, 0.6741, 0.7003], ["N", 0.8244, 0.1838, 0.6466], ["Al", 0.2515, 0.9106, 0.8097], ["Al", 0.0421, 0.7347, 0.7711], ["O", 0.5026, 0.0208, 0.857], ["Al", 0.3242, 0.0044, 0.9458], ["Al", 0.1842, 0.0956, 0.8341], ["Al", 0.8576, 0.1609, 0.8263], ["Al", 0.1131, 0.3478, 0.7976], ["Al", 0.1607, 0.0182, 0.6574], ["O", 0.0013, 0.0193, 0.64], ["O", 0.1405, 0.3626, 0.7566], ["N", 0.4614, 0.1618, 0.7021], ["Al", 0.0032, 0.9287, 0.7212], ["O", 0.9853, 0.4829, 0.9653], ["N", 0.4881, 0.5182, 0.8589], ["N", 0.1601, 0.8494, 0.6428], ["O", 0.3382, 0.1205, 0.8106], ["N", 0.841, 0.366, 0.6966], ["Al", 0.2842, 0.6409, 0.8856], ["N", 0.7419, 0.413, 0.7527], ["O", 0.9059, 0.4137, 0.9158], ["O", 0.1936, 0.3643, 0.6443], ["N", 0.4254, 0.8926, 0.8015], ["N", 0.6763, 0.3488, 0.6465], ["N", 0.6735, 0.6473, 0.7548], ["Al", 0.8163, 0.3134, 0.7781], ["Al", 0.3497, 0.3563, 0.6584], ["Al", 0.4165, 0.2405, 0.8825], ["N", 0.7978, 0.8687, 0.7093], ["O", 0.8322, 0.9263, 0.901], ["O", 0.3363, 0.814, 0.7196], ["Al", 0.582, 0.4451, 0.8368], ["O", 0.0204, 0.5692, 0.7422], ["N", 0.026, 0.1934, 0.9185], ["Al", 0.6373, 0.134, 0.941], ["N", 0.431, 0.1225, 0.9135], ["Si", 0.4192, 0.587, 0.834], ["N", 0.154, 0.693, 0.7977], ["N", 0.6102, 0.9883, 0.9116], ["Al", 0.4685, 0.0057, 0.7212], ["N", 0.6753, 0.8554, 0.6478], ["O", 0.0093, 0.6468, 0.6891], ["O", 0.9983, 0.0211, 0.9636], ["O", 0.3622, 0.6807, 0.9651], ["Si", 0.7242, 0.8168, 0.8303], ["O", 0.1749, 0.8564, 0.9631], ["N", 0.983, 0.0504, 0.7479], ["Al", 0.149, 0.1843, 0.9475], ["Al", 0.1651, 0.5107, 0.6631], ["Al", 0.514, 0.6836, 0.6607], ["N", 0.5155, 0.521, 0.6443], ["Al", 0.5151, 0.8316, 0.9401], ["O", 0.1395, 0.4427, 0.8834], ["Al", 0.4339, 0.972, 0.8929], ["O", 0.3396, 0.6564, 0.645], ["N", 0.1862, 0.5308, 0.7033], ["O", 0.4008, 0.3831, 0.6947], ["Al", 0.6471, 0.1976, 0.846], ["Al", 0.8513, 0.8778, 0.6673], ["O", 0.8344, 0.8605, 0.8021], ["N", 0.6897, 0.6373, 0.9086], ["Si", 0.8414, 0.3448, 0.6597], ["N", 0.0878, 0.9089, 0.7913], ["Al", 0.8411, 0.4839, 0.9447], ["Al", 0.0256, 0.4039, 0.73], ["Al", 0.9899, 0.3275, 0.9411], ["Al", 0.663, 0.0242, 0.665], ["Al", 0.4499, 0.2224, 0.7791], ["Al", 0.5058, 0.8769, 0.8366], ["N", 0.8444, 0.6882, 0.6443], ["N", 0.2375, 0.2009, 0.8681], ["N", 0.0244, 0.8957, 0.6829], ["N", 0.8769, 0.6124, 0.7983], ["Al", 0.4128, 0.4705, 0.7739], ["Si", 0.6837, 0.6883, 0.7169], ["Al", 0.4849, 0.3159, 0.9432], ["Al", 0.846, 0.5191, 0.7163], ["N", 0.5043, 0.499, 0.9623]]}, "structure_after_r2scan": {"lattice_angstrom": [[9.228, 5.328, 0.0], [-9.228, 5.328, 0.0], [0.0, 0.0, 45.223]], "sites_fractional": [["Si", 0.0001, 0.4973, 0.6062], ["Si", 0.1684, 0.8386, 0.6068], ["Si", 0.9989, 0.0038, 0.605], ["Si", 0.1693, 0.3365, 0.6058], ["Si", 0.3342, 0.6679, 0.6065], ["Si", 0.333, 0.1673, 0.6057], ["Si", 0.5058, 0.5057, 0.6051], ["Si", 0.6698, 0.8386, 0.6075], ["Si", 0.5003, 0.0029, 0.6077], ["Si", 0.6685, 0.3342, 0.6062], ["Si", 0.8392, 0.6734, 0.6057], ["Si", 0.8322, 0.1686, 0.6078], ["C", 0.1678, 0.668, 0.5935], ["C", 0.3348, 0.0024, 0.5922], ["C", 0.1678, 0.1699, 0.5923], ["C", 0.3358, 0.5027, 0.5921], ["C", 0.5006, 0.8343, 0.5935], ["C", 0.5015, 0.3355, 0.5925], ["C", 0.6708, 0.6724, 0.5923], ["C", 0.8324, 0.0029, 0.5926], ["C", 0.6676, 0.1687, 0.5919], ["C", 0.8351, 0.5025, 0.5925], ["C", 0.0022, 0.8382, 0.5913], ["C", 0.0018, 0.3321, 0.5921], ["Si", 0.167, 0.6669, 0.551], ["Si", 0.3337, 0.0005, 0.5507], ["Si", 0.1667, 0.1672, 0.5503], ["Si", 0.3335, 0.5005, 0.5503], ["Si", 0.5, 0.8334, 0.551], ["Si", 0.5005, 0.3332, 0.5505], ["Si", 0.6677, 0.6682, 0.5505], ["Si", 0.8325, 0.0003, 0.5506], ["Si", 0.6668, 0.1671, 0.5507], ["Si", 0.8336, 0.5001, 0.5506], ["Si", 0.0002, 0.834, 0.5502], ["Si", 1.0, 0.3323, 0.5505], ["C", 0.1667, 0.5, 0.5365], ["C", 0.3333, 0.8333, 0.5365], ["C", 0.1667, 1.0, 0.5365], ["C", 0.3333, 0.3333, 0.5365], ["C", 0.5, 0.6667, 0.5365], ["C", 0.5, 0.1667, 0.5365], ["C", 0.6667, 0.5, 0.5365], ["C", 0.8333, 0.8333, 0.5365], ["C", 0.6667, 1.0, 0.5365], ["C", 0.8333, 0.3333, 0.5365], ["C", 0.0, 0.6667, 0.5365], ["C", 0.0, 0.1667, 0.5365], ["Si", 0.1667, 0.5, 0.4946], ["Si", 0.3333, 0.8333, 0.4946], ["Si", 0.1667, 1.0, 0.4946], ["Si", 0.3333, 0.3333, 0.4946], ["Si", 0.5, 0.6667, 0.4946], ["Si", 0.5, 0.1667, 0.4946], ["Si", 0.6667, 0.5, 0.4946], ["Si", 0.8333, 0.8333, 0.4946], ["Si", 0.6667, 1.0, 0.4946], ["Si", 0.8333, 0.3333, 0.4946], ["Si", 0.0, 0.6667, 0.4946], ["Si", 0.0, 0.1667, 0.4946], ["C", 0.1667, 0.6667, 0.4807], ["C", 0.3333, 0.0, 0.4807], ["C", 0.1667, 0.1667, 0.4807], ["C", 0.3333, 0.5, 0.4807], ["C", 0.5, 0.8333, 0.4807], ["C", 0.5, 0.3333, 0.4807], ["C", 0.6667, 0.6667, 0.4807], ["C", 0.8333, 0.0, 0.4807], ["C", 0.6667, 0.1667, 0.4807], ["C", 0.8333, 0.5, 0.4807], ["C", 0.0, 0.8333, 0.4807], ["C", 0.0, 0.3333, 0.4807], ["Si", 0.1667, 0.6667, 0.4389], ["Si", 0.3333, 0.0, 0.4389], ["Si", 0.1667, 0.1667, 0.4389], ["Si", 0.3333, 0.5, 0.4389], ["Si", 0.5, 0.8333, 0.4389], ["Si", 0.5, 0.3333, 0.4389], ["Si", 0.6667, 0.6667, 0.4389], ["Si", 0.8333, 0.0, 0.4389], ["Si", 0.6667, 0.1667, 0.4389], ["Si", 0.8333, 0.5, 0.4389], ["Si", 0.0, 0.8333, 0.4389], ["Si", 0.0, 0.3333, 0.4389], ["C", 1.0, 0.5, 0.4252], ["C", 0.1667, 0.8333, 0.4252], ["C", 0.0, 0.0, 0.4252], ["C", 0.1667, 0.3333, 0.4252], ["C", 0.3333, 0.6667, 0.4252], ["C", 0.3333, 0.1667, 0.4252], ["C", 0.5, 0.5, 0.4252], ["C", 0.6667, 0.8333, 0.4252], ["C", 0.5, 1.0, 0.4252], ["C", 0.6667, 0.3333, 0.4252], ["C", 0.8333, 0.6667, 0.4252], ["C", 0.8333, 0.1667, 0.4252], ["Si", 1.0, 0.5, 0.3833], ["Si", 0.1667, 0.8333, 0.3833], ["Si", 0.0, 0.0, 0.3833], ["Si", 0.1667, 0.3333, 0.3833], ["Si", 0.3333, 0.6667, 0.3833], ["Si", 0.3333, 0.1667, 0.3833], ["Si", 0.5, 0.5, 0.3833], ["Si", 0.6667, 0.8333, 0.3833], ["Si", 0.5, 1.0, 0.3833], ["Si", 0.6667, 0.3333, 0.3833], ["Si", 0.8333, 0.6667, 0.3833], ["Si", 0.8333, 0.1667, 0.3833], ["C", 0.1667, 0.6667, 0.3693], ["C", 0.3333, 0.0, 0.3693], ["C", 0.1667, 0.1667, 0.3693], ["C", 0.3333, 0.5, 0.3693], ["C", 0.5, 0.8333, 0.3693], ["C", 0.5, 0.3333, 0.3693], ["C", 0.6667, 0.6667, 0.3693], ["C", 0.8333, 0.0, 0.3693], ["C", 0.6667, 0.1667, 0.3693], ["C", 0.8333, 0.5, 0.3693], ["C", 0.0, 0.8333, 0.3693], ["C", 0.0, 0.3333, 0.3693], ["H", 0.1667, 0.6667, 0.3457], ["H", 0.3333, 0.0, 0.3457], ["H", 0.1667, 0.1667, 0.3457], ["H", 0.3333, 0.5, 0.3457], ["H", 0.5, 0.8333, 0.3457], ["H", 0.5, 0.3333, 0.3457], ["H", 0.6667, 0.6667, 0.3457], ["H", 0.8333, 0.0, 0.3457], ["H", 0.6667, 0.1667, 0.3457], ["H", 0.8333, 0.5, 0.3457], ["H", 0.0, 0.8333, 0.3457], ["H", 0.0, 0.3333, 0.3457], ["Si", 0.9975, 0.4943, 0.0006], ["Si", 0.1656, 0.8333, 0.9987], ["Si", 0.9957, 0.9973, 0.0009], ["Si", 0.1649, 0.3373, 0.0004], ["Si", 0.337, 0.6687, 0.001], ["Si", 0.3259, 0.1632, 0.0003], ["Si", 0.4986, 0.4961, 0.0007], ["Si", 0.6698, 0.8307, 0.9991], ["Si", 0.4952, 0.9943, 0.0004], ["Si", 0.6623, 0.3253, 0.9978], ["Si", 0.8327, 0.6583, 1.0], ["Si", 0.8262, 0.1603, 0.9973], ["C", 0.1658, 0.6649, 0.0125], ["C", 0.3301, 0.9983, 0.0143], ["C", 0.1623, 0.1661, 0.014], ["C", 0.3335, 0.5001, 0.0145], ["C", 0.5027, 0.832, 0.0143], ["C", 0.4979, 0.3288, 0.0133], ["C", 0.6677, 0.6634, 0.0135], ["C", 0.8308, 0.998, 0.0136], ["C", 0.6637, 0.1629, 0.0131], ["C", 0.8301, 0.4933, 0.0135], ["C", 0.9968, 0.8292, 0.0128], ["C", 0.995, 0.328, 0.0137], ["Si", 0.1667, 0.6666, 0.0552], ["Si", 0.3328, 1.0, 0.0557], ["Si", 0.1658, 0.1667, 0.0558], ["Si", 0.3333, 0.5, 0.056], ["Si", 0.5011, 0.8333, 0.0558], ["Si", 0.5, 0.332, 0.0554], ["Si", 0.6671, 0.6664, 0.0555], ["Si", 0.8325, 1.0, 0.0555], ["Si", 0.6665, 0.1665, 0.0551], ["Si", 0.8321, 0.4982, 0.0555], ["Si", 0.9993, 0.8324, 0.0553], ["Si", 0.9985, 0.3316, 0.0555], ["C", 0.1667, 0.5, 0.0695], ["C", 0.3333, 0.8333, 0.0695], ["C", 0.1667, 1.0, 0.0695], ["C", 0.3333, 0.3333, 0.0695], ["C", 0.5, 0.6667, 0.0695], ["C", 0.5, 0.1667, 0.0695], ["C", 0.6667, 0.5, 0.0695], ["C", 0.8333, 0.8333, 0.0695], ["C", 0.6667, 1.0, 0.0695], ["C", 0.8333, 0.3333, 0.0695], ["C", 0.0, 0.6667, 0.0695], ["C", 0.0, 0.1667, 0.0695], ["Si", 0.1667, 0.5, 0.1114], ["Si", 0.3333, 0.8333, 0.1114], ["Si", 0.1667, 1.0, 0.1114], ["Si", 0.3333, 0.3333, 0.1114], ["Si", 0.5, 0.6667, 0.1114], ["Si", 0.5, 0.1667, 0.1114], ["Si", 0.6667, 0.5, 0.1114], ["Si", 0.8333, 0.8333, 0.1114], ["Si", 0.6667, 1.0, 0.1114], ["Si", 0.8333, 0.3333, 0.1114], ["Si", 0.0, 0.6667, 0.1114], ["Si", 0.0, 0.1667, 0.1114], ["C", 0.1667, 0.6667, 0.1253], ["C", 0.3333, 0.0, 0.1253], ["C", 0.1667, 0.1667, 0.1253], ["C", 0.3333, 0.5, 0.1253], ["C", 0.5, 0.8333, 0.1253], ["C", 0.5, 0.3333, 0.1253], ["C", 0.6667, 0.6667, 0.1253], ["C", 0.8333, 0.0, 0.1253], ["C", 0.6667, 0.1667, 0.1253], ["C", 0.8333, 0.5, 0.1253], ["C", 0.0, 0.8333, 0.1253], ["C", 0.0, 0.3333, 0.1253], ["Si", 0.1667, 0.6667, 0.167], ["Si", 0.3333, 0.0, 0.167], ["Si", 0.1667, 0.1667, 0.167], ["Si", 0.3333, 0.5, 0.167], ["Si", 0.5, 0.8333, 0.167], ["Si", 0.5, 0.3333, 0.167], ["Si", 0.6667, 0.6667, 0.167], ["Si", 0.8333, 0.0, 0.167], ["Si", 0.6667, 0.1667, 0.167], ["Si", 0.8333, 0.5, 0.167], ["Si", 0.0, 0.8333, 0.167], ["Si", 0.0, 0.3333, 0.167], ["C", 1.0, 0.5, 0.1808], ["C", 0.1667, 0.8333, 0.1808], ["C", 0.0, 0.0, 0.1808], ["C", 0.1667, 0.3333, 0.1808], ["C", 0.3333, 0.6667, 0.1808], ["C", 0.3333, 0.1667, 0.1808], ["C", 0.5, 0.5, 0.1808], ["C", 0.6667, 0.8333, 0.1808], ["C", 0.5, 1.0, 0.1808], ["C", 0.6667, 0.3333, 0.1808], ["C", 0.8333, 0.6667, 0.1808], ["C", 0.8333, 0.1667, 0.1808], ["Si", 1.0, 0.5, 0.2227], ["Si", 0.1667, 0.8333, 0.2227], ["Si", 0.0, 0.0, 0.2227], ["Si", 0.1667, 0.3333, 0.2227], ["Si", 0.3333, 0.6667, 0.2227], ["Si", 0.3333, 0.1667, 0.2227], ["Si", 0.5, 0.5, 0.2227], ["Si", 0.6667, 0.8333, 0.2227], ["Si", 0.5, 1.0, 0.2227], ["Si", 0.6667, 0.3333, 0.2227], ["Si", 0.8333, 0.6667, 0.2227], ["Si", 0.8333, 0.1667, 0.2227], ["C", 0.1667, 0.6667, 0.2367], ["C", 0.3333, 0.0, 0.2367], ["C", 0.1667, 0.1667, 0.2367], ["C", 0.3333, 0.5, 0.2367], ["C", 0.5, 0.8333, 0.2367], ["C", 0.5, 0.3333, 0.2367], ["C", 0.6667, 0.6667, 0.2367], ["C", 0.8333, 0.0, 0.2367], ["C", 0.6667, 0.1667, 0.2367], ["C", 0.8333, 0.5, 0.2367], ["C", 0.0, 0.8333, 0.2367], ["C", 0.0, 0.3333, 0.2367], ["H", 0.1667, 0.6667, 0.2603], ["H", 0.3333, 0.0, 0.2603], ["H", 0.1667, 0.1667, 0.2603], ["H", 0.3333, 0.5, 0.2603], ["H", 0.5, 0.8333, 0.2603], ["H", 0.5, 0.3333, 0.2603], ["H", 0.6667, 0.6667, 0.2603], ["H", 0.8333, 0.0, 0.2603], ["H", 0.6667, 0.1667, 0.2603], ["H", 0.8333, 0.5, 0.2603], ["H", 0.0, 0.8333, 0.2603], ["H", 0.0, 0.3333, 0.2603], ["N", 0.5044, 0.0097, 0.6449], ["Al", 0.7736, 0.9989, 0.7338], ["Al", 0.734, 0.9956, 0.8809], ["Al", 0.9803, 0.9733, 0.7849], ["O", 0.0461, 0.7709, 0.7354], ["O", 0.4436, 0.352, 0.9098], ["N", 0.2368, 0.7537, 0.8935], ["N", 0.3557, 0.659, 0.8484], ["Al", 0.5892, 0.7241, 0.7724], ["Al", 0.131, 0.672, 0.7159], ["N", 0.9947, 0.4723, 0.6435], ["N", 0.8156, 0.1873, 0.8642], ["N", 0.8005, 0.7252, 0.8516], ["N", 0.5546, 0.6691, 0.8119], ["Si", 0.822, 0.7454, 0.8882], ["Al", 0.4889, 0.1565, 0.661], ["N", 0.9932, 0.5536, 0.8549], ["O", 0.1941, 0.1482, 0.7014], ["N", 0.1687, 0.352, 0.9617], ["Si", 0.6959, 0.4869, 0.7738], ["N", 0.3392, 0.25, 0.7502], ["N", 0.6558, 0.3185, 0.9574], ["Si", 0.5586, 0.9868, 0.7813], ["N", 0.4988, 0.0717, 0.7573], ["Al", 0.7003, 0.2069, 0.7225], ["Si", 0.9871, 0.5215, 0.8163], ["Al", 0.9373, 0.3812, 0.8756], ["N", 0.5699, 0.2738, 0.8593], ["N", 0.6809, 0.8266, 0.9599], ["Al", 0.3412, 0.5112, 0.947], ["N", 0.694, 0.9196, 0.8434], ["N", 0.5362, 0.3804, 0.7944], ["Al", 0.305, 0.6462, 0.7912], ["N", 0.0228, 0.1209, 0.8135], ["Al", 0.1419, 0.1805, 0.7387], ["N", 0.2858, 0.4424, 0.8062], ["Al", 0.1202, 0.2367, 0.8837], ["N", 0.395, 0.5804, 0.91], ["N", 0.3946, 0.6049, 0.759], ["O", 0.9676, 0.7368, 0.8971], ["N", 0.816, 0.1516, 0.9584], ["Si", 0.0077, 0.744, 0.6638], ["N", 0.6792, 0.13, 0.8058], ["N", 0.3132, 0.1635, 0.9613], ["Si", 0.3705, 0.2274, 0.713], ["N", 0.7199, 0.5521, 0.6991], ["Al", 0.6705, 0.6529, 0.9469], ["Al", 0.3533, 0.6245, 0.7212], ["N", 0.6385, 0.0199, 0.7047], ["Si", 0.0881, 0.7309, 0.8728], ["O", 0.8184, 0.63, 0.9624], ["Al", 0.8502, 0.0019, 0.9381], ["N", 0.8471, 0.2025, 0.7447], ["N", 0.6481, 0.9106, 0.7651], ["N", 0.9527, 0.351, 0.8063], ["N", 0.4825, 0.9788, 0.9628], ["Al", 0.6803, 0.5106, 0.6607], ["Si", 0.5021, 0.5184, 0.894], ["Al", 0.937, 0.7563, 0.821], ["N", 0.3299, 0.1741, 0.6447], ["N", 0.1205, 0.8538, 0.8449], ["O", 0.5058, 0.6472, 0.6996], ["N", 0.8193, 0.1717, 0.6459], ["Al", 0.2336, 0.8697, 0.8087], ["Al", 0.0235, 0.6905, 0.7709], ["O", 0.4863, 0.9807, 0.8569], ["Al", 0.3237, 0.997, 0.9465], ["Al", 0.1715, 0.0585, 0.835], ["Al", 0.8444, 0.1267, 0.8254], ["Al", 0.099, 0.3096, 0.7961], ["Al", 0.1559, 0.021, 0.6627], ["O", 0.9966, 0.0107, 0.6415], ["O", 0.1262, 0.3247, 0.7549], ["N", 0.4486, 0.1321, 0.701], ["Al", 0.9627, 0.8713, 0.7226], ["O", 0.9795, 0.4754, 0.9642], ["N", 0.4766, 0.4808, 0.8577], ["N", 0.158, 0.8509, 0.6438], ["O", 0.3186, 0.0822, 0.8096], ["N", 0.8379, 0.3434, 0.6963], ["Al", 0.2672, 0.6008, 0.8834], ["N", 0.7288, 0.3779, 0.7514], ["O", 0.8946, 0.3903, 0.9149], ["O", 0.1937, 0.3559, 0.6441], ["N", 0.4085, 0.8544, 0.8006], ["N", 0.6734, 0.3383, 0.6461], ["N", 0.6545, 0.6079, 0.7543], ["Al", 0.801, 0.2751, 0.7773], ["Al", 0.3497, 0.3474, 0.6591], ["Al", 0.4076, 0.2045, 0.8833], ["N", 0.7752, 0.8344, 0.7096], ["O", 0.8263, 0.9021, 0.9011], ["O", 0.323, 0.7847, 0.7193], ["Al", 0.554, 0.3935, 0.835], ["O", 0.0086, 0.5338, 0.7415], ["N", 0.0194, 0.1732, 0.9186], ["Al", 0.6229, 0.1223, 0.9378], ["N", 0.4238, 0.0855, 0.9127], ["Si", 0.4073, 0.5496, 0.8327], ["N", 0.1372, 0.6517, 0.7974], ["N", 0.6002, 0.9616, 0.9118], ["Al", 0.4565, 0.9771, 0.7201], ["N", 0.6705, 0.8436, 0.6474], ["O", 0.0085, 0.6302, 0.6873], ["O", 0.9963, 0.0119, 0.964], ["O", 0.363, 0.6743, 0.9642], ["Si", 0.712, 0.7832, 0.8294], ["O", 0.1734, 0.8502, 0.9632], ["N", 0.9765, 0.0162, 0.7464], ["Al", 0.146, 0.1733, 0.9474], ["Al", 0.1588, 0.4967, 0.6625], ["Al", 0.508, 0.673, 0.6603], ["N", 0.5131, 0.5128, 0.6438], ["Al", 0.5177, 0.8346, 0.9438], ["O", 0.1209, 0.4053, 0.8806], ["Al", 0.415, 0.9292, 0.8924], ["O", 0.3347, 0.6472, 0.6449], ["N", 0.176, 0.5037, 0.7028], ["O", 0.4248, 0.3737, 0.6939], ["Al", 0.6305, 0.1572, 0.8452], ["Al", 0.8422, 0.8583, 0.667], ["O", 0.8225, 0.8281, 0.8012], ["N", 0.6775, 0.6135, 0.9081], ["Si", 0.8373, 0.3315, 0.6592], ["N", 0.0712, 0.8664, 0.7901], ["Al", 0.8369, 0.4749, 0.9428], ["Al", 0.0115, 0.3701, 0.7286], ["Al", 0.9816, 0.3108, 0.9402], ["Al", 0.6578, 0.0106, 0.664], ["Al", 0.4285, 0.1809, 0.7778], ["Al", 0.4892, 0.8394, 0.8357], ["N", 0.8412, 0.681, 0.6444], ["N", 0.2266, 0.1647, 0.8691], ["N", 0.0125, 0.8791, 0.6846], ["N", 0.8584, 0.5713, 0.7981], ["Al", 0.3967, 0.4332, 0.7727], ["Si", 0.665, 0.654, 0.7166], ["Al", 0.4853, 0.3204, 0.9457], ["Al", 0.8379, 0.4937, 0.7164], ["N", 0.4989, 0.4938, 0.9623]]}, "definitions": "The barrier for holes is the channel's valence edge less the insulator's, and that for electrons is the insulator's conduction edge less the channel's. By our own rule, the glass's valence edge passes over one filled level for every 20 anions, which in oxides usually puts it 0.2 to 0.7 eV under the highest, and with nitrogen can put it further. Its conduction edge passes over up to as many empty levels that are spread over fewer than ten atoms.", "run_times": ["r²SCAN and HSE06 on the channel's crystal (8 atoms): 8 s on 16 vCPUs (Intel Xeon).", "melt, quench and vibrations of the glass with PET-MAD, 6 runs (131 atoms): 1,709 to 1,812 s each on 4 vCPUs (Intel Xeon).", "r²SCAN relaxation of the glass in the DFT code, 6 runs (131 atoms): 104 to 210 s each on 16 vCPUs (AMD EPYC, Intel Xeon).", "levels of the glass in the DFT code, once with HSE06 and twice with dielectric-dependent PBE0, 6 runs (131 atoms): 132 to 283 s each on 16 vCPUs (AMD EPYC).", "melt and quench of the insulator on the channel with PET-MAD, 10 runs (308 atoms): 1,050 to 4,921 s each on 16 vCPUs (AMD EPYC, Intel Xeon).", "r²SCAN relaxation of the stack in the DFT code, 10 runs (404 atoms): 134 to 427 s each on 16 vCPUs (AMD EPYC, Intel Xeon)."]}